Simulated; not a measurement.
{"formula": "Cu3NbSeS3", "space_group": "R3m", "property": "large polarons", "method": {"name": "r²SCAN, by Fröhlich's model and Feynman's solution of it, from the band masses, the Born charges and the vibrations at Γ", "program": "dft", "known_error": "In our tests on six simple semiconductors and halides, the electrons' coupling lay within 20% of the value that follows from measurements in five (listed by Devreese, arXiv:cond-mat/0004497) and was half of it in CuCl (whose measured phonon we took from memory), and holes, edges of d or f bands and compounds of Pb, Bi or Po weren't tested."}, "notes": ["Spin–orbit coupling is left out. Where an edge is made of the levels of Se, other than s levels, it can change that carrier's mass severalfold, and the other values change with the mass.", "Masses are in electron masses, at the polar phonons' energy from each band edge, and α is the Fröhlich coupling. The model leaves out short-range forces, which can trap a carrier whatever its α.", "Here k is in the reciprocal vectors of the cell that is given.", "The remaining notes are on the crystal's structure and ground state.", "r²SCAN puts Cu's and Ag's filled d levels too high, so such a compound's gap is typically 0.6 to 1.1 eV too narrow, and can close."], "values": {"electron_frohlich_coupling": 0.137, "electron_polaron_binding_meV": 6.4, "electron_polaron_mass_m_e": 1.2, "hole_frohlich_coupling": 0.115, "hole_polaron_binding_meV": 5.4, "hole_polaron_mass_m_e": 0.89, "mean_longitudinal_polar_phonon_meV": 46}, "structure": {"cell": {"a": 7.885, "c": 9.412}, "sites": [["Cu", "9b", 0.1637, 0.8363, 0], ["Nb", "3a", 0, 0, 0.1705], ["Se", "3a", 0, 0, 0.4296], ["S", "9b", 0.1743, 0.8257, 0.7528]], "relaxed_in": "r²SCAN", "starting_structure": "a calculated one from the Open Quantum Materials Database"}, "ground_state": {"method": "r²SCAN", "program": "dft", "energy_above_hull_meV_per_atom": 0, "magnetic_order": "none"}, "notes_on_the_results": {"notes": ["ε∞ is 6.35 and ε₀ is 6.65, and 1/ε∞ − 1/ε₀, as a mean over directions, is 0.00711. The longitudinal polar modes that screen most lie between 30 and 54 meV.", "Electrons, at the zone-boundary point k = (0.5, 0, 0.5): the conductivity mass is 1.2, and α uses ⟨√m⟩² = 1.2. Summed over the polar modes, α is 0.14, and with a mean phonon of 46 meV the length √(ħ/2mω) is 8.1 Å. The polaron is bound by 6.4 meV, and its mass is 1.2.", "Holes, at the zone-boundary point k = (0, 1, 0.5): the conductivity mass is 0.87, and α uses ⟨√m⟩² = 0.87, over 2 bands. Summed over the polar modes, α is 0.12, and with a mean phonon of 46 meV the length √(ħ/2mω) is 9.7 Å. The polaron is bound by 5.4 meV, and its mass is 0.89. By direction and band, the masses run from about 0.57 to 1.8 or more, so one mass stands for them only roughly."]}, "run_times": {"this_property": ["r²SCAN DFPT Γ-point phonons, permittivity and Born charges with their ground state (8 atoms, 108 k-points, further k-points of its own for the field's response): 32 s on 16 vCPUs (AMD EPYC).", "r²SCAN single point with band energies, 2 runs (8 atoms, 54 k-points): 19 s (bands at 56 k-points) and 26 s (bands at 98 k-points) on 4 vCPUs (AMD EPYC).", "Together these used 12 vCPU-minutes."]}}